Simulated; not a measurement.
{"series": "on α-cristobalite SiO₂(101) with 4.9 single silanols per nm²: first M(acac)₃ binds at O–H and loses acac as Hacac; and in this step H₂O replaces the grafted group's acac with OH, releasing Hacac", "what_changes": "the central atom M", "about": "These values are gathered from the members' own records, and the series may have further members that aren't given here. A pair of members is compared in the methods that have both. The methods disagree on it if two put it in opposite orders, each by more than any stated margin, and it's otherwise too close to tell if one is within that margin. Signs are counted likewise. A percentage is null where the mean size is within the margin. Agreement between methods doesn't show that they're right.", "quantities": [{"quantity": "the barrier from the lowest earlier minimum on the surface to the saddle, in eV", "methods_and_checks": ["Plane-wave PAW DFT on slabs in VASP 6.6.1, with no zero-point terms. A learned potential proposed the structures, r²SCAN+rVV10 converged them, and any other method is a single point on those. This sort of step missed our check against measurements. Against 4 measured apparent activation energies, of silanes with silica's OH and of water with Al–CH₃, with zero-point terms added, r²SCAN+rVV10 was off by 0.27 eV on average (31% of their mean size), and too low in 2. On the same structures the error was 0.26 eV (30%) in HSE06-D3(BJ), 0.28 eV (33%) in rev-vdW-DF2, 0.48 eV (56%) in RPBE. Of 5 differences over 0.3 eV between those cases, r²SCAN+rVV10 had the right sign in 3, and was off by 0.45 eV (55%) on average. One reference was measured in supercritical CO₂, and one is our slope through two measured rates. No barrier of a metal precursor, or on a nitride, was checked. As a rough test of energies, one molecule's ligand exchanges in r²SCAN+rVV10 released this share of a whole cycle's measured heat, which includes the film's condensation: 72% for Al₂O₃. These checks, and any counts of repeated searches, are from calculations in our DFT code, another code. On our DFT code's structures for 81 cases, VASP's barriers and energies differed from that code's by a mean 0.016 eV in r²SCAN+rVV10 (1.4% of their mean size), by 0.009 eV or less in HSE06-D3(BJ) and RPBE (under 1%), and by 0.031 eV in rev-vdW-DF2 (3%). In the 38 quickest of 64 cases that were repeated whole, r²SCAN+rVV10's values differed by a median 0.013 eV (1%). But three of those searches ended with another path or site, and had values up to fourfold, or 1.5 eV, apart. RPBE has no dispersion term, so can put a state that dispersion binds, as it does a large adsorbed molecule, far too high. The methods' agreement is therefore also counted without it."], "members": [{"member": "Al", "note": "Its own record lists a doubt.", "r²SCAN+rVV10": 0.78, "HSE06-D3(BJ)": 0.83, "rev-vdW-DF2": 0.79, "RPBE": 0.65}, {"member": "In", "note": "Its own record lists a doubt. Its largest rise ends at a product far above its lowest.", "r²SCAN+rVV10": 1.05, "HSE06-D3(BJ)": 1.04, "rev-vdW-DF2": 0.95, "RPBE": 0.61}], "agreement": {"margin": 0.03, "all methods but RPBE": {"on_each_member's_sign": {"agree": 2, "disagree": 0}, "on_each_pair's_order": {"agree": 1, "disagree": 0}}, "all methods": {"on_each_member's_sign": {"agree": 2, "disagree": 0}, "on_each_pair's_order": {"agree": 0, "disagree": 1}}, "HSE06-D3(BJ) against r²SCAN+rVV10": {"on_each_member's_sign": {"agree": 2, "disagree": 0}, "on_each_pair's_order": {"agree": 1, "disagree": 0}, "mean_difference": 0.02, "mean_absolute_difference_as_percent_of_the_mean_size": 3.3, "mean_absolute_difference_in_changes_between_members_as_percent_of_their_mean_size": 22.2}, "rev-vdW-DF2 against r²SCAN+rVV10": {"on_each_member's_sign": {"agree": 2, "disagree": 0}, "on_each_pair's_order": {"agree": 1, "disagree": 0}, "mean_difference": -0.045, "mean_absolute_difference_as_percent_of_the_mean_size": 6.0, "mean_absolute_difference_in_changes_between_members_as_percent_of_their_mean_size": 40.7}, "RPBE against r²SCAN+rVV10": {"on_each_member's_sign": {"agree": 2, "disagree": 0}, "on_each_pair's_order": {"agree": 0, "disagree": 1}, "mean_difference": -0.285, "mean_absolute_difference_as_percent_of_the_mean_size": 31.1, "mean_absolute_difference_in_changes_between_members_as_percent_of_their_mean_size": 114.8}}}, {"quantity": "the largest rise on the whole way from the reactants to the products, any desorption included, in eV", "methods_and_checks": ["Plane-wave PAW DFT on slabs in VASP 6.6.1, with no zero-point terms. A learned potential proposed the structures, r²SCAN+rVV10 converged them, and any other method is a single point on those. This sort of step missed our check against measurements. Against 4 measured apparent activation energies, of silanes with silica's OH and of water with Al–CH₃, with zero-point terms added, r²SCAN+rVV10 was off by 0.27 eV on average (31% of their mean size), and too low in 2. On the same structures the error was 0.26 eV (30%) in HSE06-D3(BJ), 0.28 eV (33%) in rev-vdW-DF2, 0.48 eV (56%) in RPBE. Of 5 differences over 0.3 eV between those cases, r²SCAN+rVV10 had the right sign in 3, and was off by 0.45 eV (55%) on average. One reference was measured in supercritical CO₂, and one is our slope through two measured rates. No barrier of a metal precursor, or on a nitride, was checked. As a rough test of energies, one molecule's ligand exchanges in r²SCAN+rVV10 released this share of a whole cycle's measured heat, which includes the film's condensation: 72% for Al₂O₃. These checks, and any counts of repeated searches, are from calculations in our DFT code, another code. On our DFT code's structures for 81 cases, VASP's barriers and energies differed from that code's by a mean 0.016 eV in r²SCAN+rVV10 (1.4% of their mean size), by 0.009 eV or less in HSE06-D3(BJ) and RPBE (under 1%), and by 0.031 eV in rev-vdW-DF2 (3%). In the 38 quickest of 64 cases that were repeated whole, r²SCAN+rVV10's values differed by a median 0.013 eV (1%). But three of those searches ended with another path or site, and had values up to fourfold, or 1.5 eV, apart. RPBE has no dispersion term, so can put a state that dispersion binds, as it does a large adsorbed molecule, far too high. The methods' agreement is therefore also counted without it."], "members": [{"member": "Al", "note": "Its own record lists a doubt.", "r²SCAN+rVV10": 1.7, "HSE06-D3(BJ)": 1.63, "rev-vdW-DF2": 1.55, "RPBE": 0.65}, {"member": "In", "note": "Its own record lists a doubt. Its largest rise ends at a product far above its lowest.", "r²SCAN+rVV10": 2.46, "HSE06-D3(BJ)": 2.21, "rev-vdW-DF2": 2.11, "RPBE": 0.63}], "agreement": {"margin": 0.03, "all methods but RPBE": {"on_each_member's_sign": {"agree": 2, "disagree": 0}, "on_each_pair's_order": {"agree": 1, "disagree": 0}}, "all methods": {"on_each_member's_sign": {"agree": 2, "disagree": 0}, "on_each_pair's_order": {"agree": 0, "disagree": 0, "too_close_to_tell": 1}}, "HSE06-D3(BJ) against r²SCAN+rVV10": {"on_each_member's_sign": {"agree": 2, "disagree": 0}, "on_each_pair's_order": {"agree": 1, "disagree": 0}, "mean_difference": -0.16, "mean_absolute_difference_as_percent_of_the_mean_size": 7.7, "mean_absolute_difference_in_changes_between_members_as_percent_of_their_mean_size": 23.7}, "rev-vdW-DF2 against r²SCAN+rVV10": {"on_each_member's_sign": {"agree": 2, "disagree": 0}, "on_each_pair's_order": {"agree": 1, "disagree": 0}, "mean_difference": -0.25, "mean_absolute_difference_as_percent_of_the_mean_size": 12.0, "mean_absolute_difference_in_changes_between_members_as_percent_of_their_mean_size": 26.3}, "RPBE against r²SCAN+rVV10": {"on_each_member's_sign": {"agree": 2, "disagree": 0}, "on_each_pair's_order": {"agree": 0, "disagree": 0, "too_close_to_tell": 1}, "mean_difference": -1.44, "mean_absolute_difference_as_percent_of_the_mean_size": 69.2, "mean_absolute_difference_in_changes_between_members_as_percent_of_their_mean_size": 102.6}}}, {"quantity": "the saddle's energy from the gas, in eV", "methods_and_checks": ["Plane-wave PAW DFT on slabs in VASP 6.6.1, with no zero-point terms. A learned potential proposed the structures, r²SCAN+rVV10 converged them, and any other method is a single point on those. This sort of step missed our check against measurements. Against 4 measured apparent activation energies, of silanes with silica's OH and of water with Al–CH₃, with zero-point terms added, r²SCAN+rVV10 was off by 0.27 eV on average (31% of their mean size), and too low in 2. On the same structures the error was 0.26 eV (30%) in HSE06-D3(BJ), 0.28 eV (33%) in rev-vdW-DF2, 0.48 eV (56%) in RPBE. Of 5 differences over 0.3 eV between those cases, r²SCAN+rVV10 had the right sign in 3, and was off by 0.45 eV (55%) on average. One reference was measured in supercritical CO₂, and one is our slope through two measured rates. No barrier of a metal precursor, or on a nitride, was checked. As a rough test of energies, one molecule's ligand exchanges in r²SCAN+rVV10 released this share of a whole cycle's measured heat, which includes the film's condensation: 72% for Al₂O₃. These checks, and any counts of repeated searches, are from calculations in our DFT code, another code. On our DFT code's structures for 81 cases, VASP's barriers and energies differed from that code's by a mean 0.016 eV in r²SCAN+rVV10 (1.4% of their mean size), by 0.009 eV or less in HSE06-D3(BJ) and RPBE (under 1%), and by 0.031 eV in rev-vdW-DF2 (3%). In the 38 quickest of 64 cases that were repeated whole, r²SCAN+rVV10's values differed by a median 0.013 eV (1%). But three of those searches ended with another path or site, and had values up to fourfold, or 1.5 eV, apart. RPBE has no dispersion term, so can put a state that dispersion binds, as it does a large adsorbed molecule, far too high. The methods' agreement is therefore also counted without it."], "members": [{"member": "Al", "note": "Its own record lists a doubt.", "r²SCAN+rVV10": -0.06, "HSE06-D3(BJ)": 0.02, "rev-vdW-DF2": 0.01, "RPBE": 0.3}, {"member": "In", "note": "Its own record lists a doubt. Its largest rise ends at a product far above its lowest.", "r²SCAN+rVV10": 0.1, "HSE06-D3(BJ)": 0.18, "rev-vdW-DF2": 0.1, "RPBE": 0.29}], "agreement": {"margin": 0.03, "all methods but RPBE": {"on_each_member's_sign": {"agree": 1, "disagree": 0, "too_close_to_tell": 1}, "on_each_pair's_order": {"agree": 1, "disagree": 0}}, "all methods": {"on_each_member's_sign": {"agree": 1, "disagree": 1}, "on_each_pair's_order": {"agree": 0, "disagree": 0, "too_close_to_tell": 1}}, "HSE06-D3(BJ) against r²SCAN+rVV10": {"on_each_member's_sign": {"agree": 1, "disagree": 0, "too_close_to_tell": 1}, "on_each_pair's_order": {"agree": 1, "disagree": 0}, "mean_difference": 0.08, "mean_absolute_difference_as_percent_of_the_mean_size": 100.0, "mean_absolute_difference_in_changes_between_members_as_percent_of_their_mean_size": 0.0}, "rev-vdW-DF2 against r²SCAN+rVV10": {"on_each_member's_sign": {"agree": 1, "disagree": 0, "too_close_to_tell": 1}, "on_each_pair's_order": {"agree": 1, "disagree": 0}, "mean_difference": 0.035, "mean_absolute_difference_as_percent_of_the_mean_size": 43.7, "mean_absolute_difference_in_changes_between_members_as_percent_of_their_mean_size": 43.7}, "RPBE against r²SCAN+rVV10": {"on_each_member's_sign": {"agree": 1, "disagree": 1}, "on_each_pair's_order": {"agree": 0, "disagree": 0, "too_close_to_tell": 1}, "mean_difference": 0.275, "mean_absolute_difference_as_percent_of_the_mean_size": 343.7, "mean_absolute_difference_in_changes_between_members_as_percent_of_their_mean_size": 106.2}}}, {"quantity": "the adsorption energy, in eV", "methods_and_checks": ["Plane-wave PAW DFT on slabs in VASP 6.6.1, with no zero-point terms. A learned potential proposed the structures, r²SCAN+rVV10 converged them, and any other method is a single point on those. This sort of step missed our check against measurements. Against 4 measured apparent activation energies, of silanes with silica's OH and of water with Al–CH₃, with zero-point terms added, r²SCAN+rVV10 was off by 0.27 eV on average (31% of their mean size), and too low in 2. On the same structures the error was 0.26 eV (30%) in HSE06-D3(BJ), 0.28 eV (33%) in rev-vdW-DF2, 0.48 eV (56%) in RPBE. Of 5 differences over 0.3 eV between those cases, r²SCAN+rVV10 had the right sign in 3, and was off by 0.45 eV (55%) on average. One reference was measured in supercritical CO₂, and one is our slope through two measured rates. No barrier of a metal precursor, or on a nitride, was checked. As a rough test of energies, one molecule's ligand exchanges in r²SCAN+rVV10 released this share of a whole cycle's measured heat, which includes the film's condensation: 72% for Al₂O₃. These checks, and any counts of repeated searches, are from calculations in our DFT code, another code. On our DFT code's structures for 81 cases, VASP's barriers and energies differed from that code's by a mean 0.016 eV in r²SCAN+rVV10 (1.4% of their mean size), by 0.009 eV or less in HSE06-D3(BJ) and RPBE (under 1%), and by 0.031 eV in rev-vdW-DF2 (3%). In the 38 quickest of 64 cases that were repeated whole, r²SCAN+rVV10's values differed by a median 0.013 eV (1%). But three of those searches ended with another path or site, and had values up to fourfold, or 1.5 eV, apart. RPBE has no dispersion term, so can put a state that dispersion binds, as it does a large adsorbed molecule, far too high. The methods' agreement is therefore also counted without it."], "members": [{"member": "Al", "note": "Its own record lists a doubt.", "r²SCAN+rVV10": -0.84, "HSE06-D3(BJ)": -0.81, "rev-vdW-DF2": -0.78, "RPBE": -0.35}, {"member": "In", "note": "Its own record lists a doubt. Its largest rise ends at a product far above its lowest.", "r²SCAN+rVV10": -0.95, "HSE06-D3(BJ)": -0.86, "rev-vdW-DF2": -0.86, "RPBE": -0.31}], "agreement": {"margin": 0.03, "all methods but RPBE": {"on_each_member's_sign": {"agree": 2, "disagree": 0}, "on_each_pair's_order": {"agree": 1, "disagree": 0}}, "all methods": {"on_each_member's_sign": {"agree": 2, "disagree": 0}, "on_each_pair's_order": {"agree": 0, "disagree": 1}}, "HSE06-D3(BJ) against r²SCAN+rVV10": {"on_each_member's_sign": {"agree": 2, "disagree": 0}, "on_each_pair's_order": {"agree": 1, "disagree": 0}, "mean_difference": 0.06, "mean_absolute_difference_as_percent_of_the_mean_size": 6.7, "mean_absolute_difference_in_changes_between_members_as_percent_of_their_mean_size": 54.5}, "rev-vdW-DF2 against r²SCAN+rVV10": {"on_each_member's_sign": {"agree": 2, "disagree": 0}, "on_each_pair's_order": {"agree": 1, "disagree": 0}, "mean_difference": 0.075, "mean_absolute_difference_as_percent_of_the_mean_size": 8.4, "mean_absolute_difference_in_changes_between_members_as_percent_of_their_mean_size": 27.3}, "RPBE against r²SCAN+rVV10": {"on_each_member's_sign": {"agree": 2, "disagree": 0}, "on_each_pair's_order": {"agree": 0, "disagree": 1}, "mean_difference": 0.565, "mean_absolute_difference_as_percent_of_the_mean_size": 63.1, "mean_absolute_difference_in_changes_between_members_as_percent_of_their_mean_size": 136.4}}}, {"quantity": "the reaction energy, in eV", "methods_and_checks": ["Plane-wave PAW DFT on slabs in VASP 6.6.1, with no zero-point terms. A learned potential proposed the structures, r²SCAN+rVV10 converged them, and any other method is a single point on those. This sort of step missed our check against measurements. Against 4 measured apparent activation energies, of silanes with silica's OH and of water with Al–CH₃, with zero-point terms added, r²SCAN+rVV10 was off by 0.27 eV on average (31% of their mean size), and too low in 2. On the same structures the error was 0.26 eV (30%) in HSE06-D3(BJ), 0.28 eV (33%) in rev-vdW-DF2, 0.48 eV (56%) in RPBE. Of 5 differences over 0.3 eV between those cases, r²SCAN+rVV10 had the right sign in 3, and was off by 0.45 eV (55%) on average. One reference was measured in supercritical CO₂, and one is our slope through two measured rates. No barrier of a metal precursor, or on a nitride, was checked. As a rough test of energies, one molecule's ligand exchanges in r²SCAN+rVV10 released this share of a whole cycle's measured heat, which includes the film's condensation: 72% for Al₂O₃. These checks, and any counts of repeated searches, are from calculations in our DFT code, another code. On our DFT code's structures for 81 cases, VASP's barriers and energies differed from that code's by a mean 0.016 eV in r²SCAN+rVV10 (1.4% of their mean size), by 0.009 eV or less in HSE06-D3(BJ) and RPBE (under 1%), and by 0.031 eV in rev-vdW-DF2 (3%). In the 38 quickest of 64 cases that were repeated whole, r²SCAN+rVV10's values differed by a median 0.013 eV (1%). But three of those searches ended with another path or site, and had values up to fourfold, or 1.5 eV, apart. RPBE has no dispersion term, so can put a state that dispersion binds, as it does a large adsorbed molecule, far too high. The methods' agreement is therefore also counted without it."], "members": [{"member": "Al", "note": "Its own record lists a doubt.", "r²SCAN+rVV10": 0.65, "HSE06-D3(BJ)": 0.59, "rev-vdW-DF2": 0.57, "RPBE": -0.09}, {"member": "In", "note": "Its own record lists a doubt. Its largest rise ends at a product far above its lowest.", "r²SCAN+rVV10": 0.93, "HSE06-D3(BJ)": 0.88, "rev-vdW-DF2": 0.82, "RPBE": 0.04}], "agreement": {"margin": 0.03, "all methods but RPBE": {"on_each_member's_sign": {"agree": 2, "disagree": 0}, "on_each_pair's_order": {"agree": 1, "disagree": 0}}, "all methods": {"on_each_member's_sign": {"agree": 1, "disagree": 1}, "on_each_pair's_order": {"agree": 1, "disagree": 0}}, "HSE06-D3(BJ) against r²SCAN+rVV10": {"on_each_member's_sign": {"agree": 2, "disagree": 0}, "on_each_pair's_order": {"agree": 1, "disagree": 0}, "mean_difference": -0.055, "mean_absolute_difference_as_percent_of_the_mean_size": 7.0, "mean_absolute_difference_in_changes_between_members_as_percent_of_their_mean_size": 3.6}, "rev-vdW-DF2 against r²SCAN+rVV10": {"on_each_member's_sign": {"agree": 2, "disagree": 0}, "on_each_pair's_order": {"agree": 1, "disagree": 0}, "mean_difference": -0.095, "mean_absolute_difference_as_percent_of_the_mean_size": 12.0, "mean_absolute_difference_in_changes_between_members_as_percent_of_their_mean_size": 10.7}, "RPBE against r²SCAN+rVV10": {"on_each_member's_sign": {"agree": 1, "disagree": 1}, "on_each_pair's_order": {"agree": 1, "disagree": 0}, "mean_difference": -0.815, "mean_absolute_difference_as_percent_of_the_mean_size": 103.2, "mean_absolute_difference_in_changes_between_members_as_percent_of_their_mean_size": 53.6}}}]}